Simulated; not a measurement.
{"formula": "Au3Al2", "space_group": "Pnma", "property": "orbital make-up of the electronic states", "method": {"name": "r²SCAN, with Löwdin's projections of the states", "program": "our DFT code", "known_error": "In our tests on 61 crystals, our DFT code and VASP agreed within 0.05 eV on a centre and 1 point on a share nine times in ten, but another choice of orbitals often changes a share by 10 to 60% of itself, and typically moves a centre by 0.1 eV, or by 0.3 for an early metal's d and 0.7 for a metal's p."}, "notes": ["Our DFT code projects the states on free atoms' orbitals, made orthogonal by Löwdin's method, and our own script averages over energy, so counts and shares are approximate.", "A shell's centre is the mean energy of the middle 80% of its filled states, over all its element's atoms, and its marks are the means around their 10% and 90% points. Its count includes its share of the bonds, so a formally empty shell has one too.", "Energies are from the Fermi level, and states are counted down to −12 eV, or −17 for Al 3p. A shell may have gaps between its marks, so its centre is a mean and needn't be a level. Weight in a distant band can pull a mark far out, and the centre too.", "Densities of states are of both spins, and are converged to about 5%, except beside narrow peaks and in dips. Those at the Fermi level are averaged over about 0.1 eV, so beside a steep edge they take in its tail.", "The rest of the states lies in shells that aren't named, such as most elements' outer s, or in no orbital, as between the atoms. Most metals' empty p shells aren't projected on, so their neighbours' counts and shares take in part of that weight.", "These states are calculated without spin–orbit coupling, which would split Au 5d."], "values": {"filled_shells": {"Au 5d": {"electrons_per_atom": 9.6, "centre_eV": -5.42, "lower_mark_eV": -7.1, "upper_mark_eV": -3.7}, "Al 3p": {"electrons_per_atom": 2.3, "centre_eV": -4.36, "lower_mark_eV": -8.2, "upper_mark_eV": -0.7}}, "states_at_the_fermi_level_per_eV_per_atom": 0.21, "mean_states_per_eV_per_atom_in_ranges_from_the_fermi_level": {"−1.5 to 0 eV": 0.29, "−0.3 to 0 eV": 0.24, "0 to 0.3 eV": 0.22, "0 to 1.5 eV": 0.26}, "shares_at_the_fermi_level_percent": {"Al 3p": 47, "Au 5d": 17, "the rest": 35}, "states_at_the_fermi_level_per_eV_per_atom_of_its_element": {"Au 5d": 0.061, "Al 3p": 0.25}}, "structure": {"cell": {"a": 11.224, "b": 3.524, "c": 8.827}, "sites": [["Au", "4c", 0.0119, 0.25, 0.1276], ["Au", "4c", 0.2238, 0.25, 0.8509], ["Au", "4c", 0.3685, 0.25, 0.1139], ["Al", "4c", 0.3138, 0.25, 0.5725], ["Al", "4c", 0.4575, 0.25, 0.8472]], "relaxed_in": "r²SCAN", "starting_structure": "a calculated one from the Alexandria database"}, "ground_state": {"method": "r²SCAN", "program": "our DFT code", "energy_above_hull_meV_per_atom": 34, "magnetic_order": "none"}, "notes_on_the_results": {"notes": ["Within 1.5 eV of the Fermi level the density of states, per eV and atom and averaged over about 0.1 eV, is highest (0.34) at −1.45 eV. Within 1.5 eV of the Fermi level it is lowest (0.21) at the Fermi level.", "The remaining notes are on the crystal's structure and ground state.", "Another structure of this formula, one built by analogy with a form of Au₃Ga₂, in space group Pnma too but with its atoms arranged differently, lies 27 meV per atom below the crystal."]}, "run_times": {"this_property": ["Our DFT code, r²SCAN single point with density of states (20 atoms, 160 k-points, 912-point k-mesh for the density of states): 70 s on 16 vCPUs (Intel Xeon)."]}}